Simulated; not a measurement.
{"formula": "TaC", "space_group": "Fm-3m", "property": "relaxed structure and ground state", "method": {"name": "MS2", "program": "VASP 6.6.1", "in_general": "The crystal is relaxed with density functional theory in VASP, a plane-wave PAW code, using MS2, a meta-GGA functional, with spin. DFT starts from a learned potential's guess (PET-MAD or PET-OMat) where that lies near the starting structure, and from the starting structure too where the guess goes far. A few collinear magnetic orders are tried wherever a moment survives, and the relaxation keeps the starting symmetry unless such an order lowers it. All this is at 0 K, for perfectly ordered crystals, without zero-point energy, spin–orbit coupling, a Hubbard U or long-range dispersion forces. VASP gives the energies, forces and stresses, and our own optimiser moves the atoms and the cell, with the stress corrected for the finite cutoff. In our tests, runs on one structure settled in states up to 0.17 eV per atom apart, and volumes were up to 8% too small."}, "values": {"volume_Å3_per_atom": 10.96, "density_g_per_cm3": 14.61, "formation_energy_eV_per_atom": -0.571, "band_gap_eV": 0.0, "magnetic_order": "none"}, "structure": {"cell": {"a": 4.443}, "sites": [["Ta", "4a", 0, 0, 0], ["C", "4b", 0.5, 0.5, 0.5]], "relaxed_in": "MS2", "starting_structure": "a measured one from the Crystallography Open Database", "before_relaxation": {"space_group": "Fm-3m", "cell": {"a": 4.454}, "sites": [["Ta", "4a", 0, 0, 0], ["C", "4b", 0.5, 0.5, 0.5]]}}, "measured": ["Measured at an unlisted temperature: a = 4.454 Å (Wyckoff, Crystal Structures, volume 1, 1963; COD 9008731). The relaxed volume is 0.7% smaller."], "notes_on_the_results": {"notes": ["Relaxed TaC: space group Fm-3m, 2 atoms in the primitive cell, 10.96 Å³ per atom, 14.61 g/cm³", "Neighbours: Ta has 6 C at 2.22 Å and 12 Ta at 3.14 Å [TaC₆ octahedron]. C has 6 Ta at 2.22 Å.", "Formation energy: −0.571 eV per atom, from bcc Ta (space group Im-3m) and graphite (space group P6_3/mmc).", "Magnetism: no moments. No lower state came from starting with parallel spins.", "Band gap (MS2): none, so it is a metal. The density of states at the Fermi level, averaged over about 0.1 eV, is 0.31 per eV per atom."]}, "run_times": {"this_calculation": ["VASP, MS2 single point, 3 runs (2 atoms, light settings): from 14 s (12×12×12 k-mesh) to 67 s (12×12×12 k-mesh, spin-polarised) on 4 vCPUs, summing to 1.8 min.", "The learned potential PET-OMat, finite-difference Hessian to precondition DFT's relaxation, 2 runs (2 atoms): 7 to 10 s each on 4 vCPUs (Intel Xeon).", "VASP, MS2 relaxation, 2 runs (2 atoms, 3 steps): 66 s (13×13×13 k-mesh) and 84 s (17×17×17 k-mesh) on 4 vCPUs (Intel Xeon).", "VASP, MS2 single point with band energies (2 atoms, 2,000 k-points, bands at 177 k-points): 40 s on 4 vCPUs (Intel Xeon).", "Together these used 21 vCPU-minutes."]}}